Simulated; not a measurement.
{"material": "amorphous HfSiO₄ on monolayer WSe₂", "family": "amorphous insulators on monolayer channels", "design": {"channel": "WSe2", "host": "Hf", "guest": "Si", "share": 0.5, "nitrogen": 0}, "what": "one periodic stack of amorphous HfSiO₄ and monolayer WSe₂, with two interfaces", "formula": "Hf21W12H8O88Se24Si21", "method": "A stack is periodic, with one perfect trigonal prismatic sheet of 12 formula units between the two faces of a film of the insulator. The film was melted and quenched alone by the learned potential PET-MAD, with every mass set to 25 u, and four hydrogens on each face, which extra anions balance (two H₂O in an oxide). Restraints kept it within 21 Å, the anions apart, and each hydrogen on an anion near its face. That potential, with D3's dispersion, laid the sheet on the film and set the stack's height. Then r²SCAN+rVV10 relaxed its atoms for up to about eight steps at Γ, and r²SCAN at one other k-point lined up the sheet and the film's middle by the potentials at their atoms. The insulator's edges are medians over 6 cells of the glass alone, which PET-MAD quenched and r²SCAN relaxed. They are from PBE0 with 1/ε∞ of exact exchange, in one snapshot of PET-MAD's zero-point and 300 K vibrations. The sheet is cut from the 2H crystal, as r²SCAN+rVV10 relaxes that. Its edges are the free sheet's in HSE06, each moved as spin–orbit coupling moves r²SCAN's. The code is our DFT code, but for the crystal, the spin–orbit shifts and the glass's ε∞, which are VASP's.", "check_against_measurements": {"summary": "This method failed its check, against 20 barriers for holes by photoemission on MoS₂ and WS₂ of one or more layers. A change of insulator was 1.31 eV off (root mean square), where 0.5 was allowed and predicting no change gives 1.28. The values were 1.0 eV off, and the worst, one each of TiO₂ and ZnO, 2.5 eV. Three changes of channel on silica were 0.95 eV off, against 0.57. Six conduction edges by internal photoemission were from 0.4 eV too low to 1.4 eV too high. These figures are from before hydrogen was tethered to the anions in the melt. The channel's gap, which the barrier for electrons subtracts, is unchecked, as are the density, the permittivity and the bonds.", "properties": {}}, "caveats": ["The barriers rest on the dipoles of the film's faces, which the potential and the assumed amount of hydrogen set, and the standard errors leave that out. The potential feels no long-range field, and nothing keeps a film unpolarised. So a stack's barriers are for the film's middle, between faces whose own can differ by 2 eV. An insulator that is grown on a sheet may meet it quite differently, and its screening of the sheet's gap isn't included.", "A stack has a gap if r²SCAN gives it over 0.3 eV at its one k-point. The others are averaged in, and the mean is unsound if they are the majority.", "By our own rule, a cell is partly crystallised if its cations' strongest Bragg peak is over half a perfect crystal's. Glassy ones have 0.15 to 0.4 of it, and some lie between.", "The hybrid's gaps of these glasses can miss those of real films by about 2 eV either way. Silica's is 9.9 eV against a measured 8.9 (Afanas'ev and Stesmans, 2000).", "The quick quench leaves defects in some films, such as molecules of water, or silicon with under four anions."], "against_photoemission": "This very pair wasn't compared. In the check's SiO₂ on multilayer WSe₂, the insulator's conduction edge over the channel's valence edge is 0.41 eV below one group's measured value. This design may miss by another amount.", "this_stack": {"electron_barrier_ev": 1.722, "hole_barrier_ev": 4.076, "r2scan_gap_at_one_k_point_ev": 2.283}, "mean_of_all_stacks": {"electron_barrier_ev": 1.395, "hole_barrier_ev": 4.403, "percent_with_a_gap": 100.0}, "partly_crystallised": false, "strongest_bragg_peak_of_the_cations": 0.211, "closest_pair_across_without_hydrogen": {"atoms": "Se–O", "angstrom": 3.04}, "hydrogens_on_no_anion": 0, "oxygens_with_two_or_more_hydrogens": 2, "silicons_with_under_four_anions": 0, "quench_ps": 13.8, "structure_from_learned_potential": {"lattice_angstrom": [[11.424, 0.0, 0.0], [-5.712, 9.894, 0.0], [0.0, 0.0, 24.71]], "sites_fractional": [["W", 0.1625, 0.6833, 0.0613], ["Se", 0.8265, 0.3478, 0.9957], ["Se", 0.8322, 0.35, 0.1268], ["W", 0.3291, 0.0158, 0.0618], ["Se", 0.996, 0.6829, 0.9939], ["Se", 0.9963, 0.6828, 0.1291], ["W", 0.1629, 0.1825, 0.0615], ["Se", 0.8293, 0.8489, 0.9949], ["Se", 0.8301, 0.8496, 0.1292], ["W", 0.3301, 0.5159, 0.0619], ["Se", 0.9961, 0.1814, 0.994], ["Se", 0.9971, 0.1836, 0.129], ["W", 0.4957, 0.8489, 0.0624], ["Se", 0.1653, 0.5175, 0.9943], ["Se", 0.1628, 0.5164, 0.1284], ["W", 0.4956, 0.3492, 0.062], ["Se", 0.1633, 0.0158, 0.994], ["Se", 0.1625, 0.016, 0.129], ["W", 0.6624, 0.6825, 0.0622], ["Se", 0.3298, 0.3493, 0.9944], ["Se", 0.3288, 0.349, 0.1292], ["W", 0.8299, 0.0163, 0.0621], ["Se", 0.4965, 0.683, 0.9948], ["Se", 0.4957, 0.682, 0.1295], ["W", 0.66, 0.1806, 0.0624], ["Se", 0.3304, 0.85, 0.9945], ["Se", 0.3285, 0.8487, 0.1293], ["W", 0.8295, 0.5183, 0.0615], ["Se", 0.4957, 0.1825, 0.9946], ["Se", 0.495, 0.1824, 0.1296], ["W", 0.9968, 0.8492, 0.0616], ["Se", 0.6618, 0.5169, 0.9949], ["Se", 0.6627, 0.5158, 0.1292], ["W", 0.9986, 0.3492, 0.061], ["Se", 0.6617, 0.0158, 0.9957], ["Se", 0.663, 0.0157, 0.1297], ["O", 0.0096, 0.2251, 0.5659], ["Hf", 0.1867, 0.7254, 0.685], ["Si", 0.9047, 0.5361, 0.3593], ["O", 0.6079, 0.6367, 0.8342], ["O", 0.6805, 0.8996, 0.8815], ["O", 0.5169, 0.4133, 0.7321], ["O", 0.7005, 0.3394, 0.2361], ["O", 0.7832, 0.589, 0.7757], ["Si", 0.9292, 0.5995, 0.7753], ["O", 0.527, 0.0345, 0.3803], ["Hf", 0.6152, 0.4425, 0.5715], ["O", 0.5194, 0.8403, 0.7948], ["O", 0.2518, 0.3635, 0.7624], ["Hf", 0.55, 0.2482, 0.7194], ["O", 0.198, 0.1222, 0.5527], ["O", 0.9293, 0.9476, 0.393], ["O", 0.5778, 0.2777, 0.6311], ["O", 0.2557, 0.6928, 0.7629], ["O", 0.5088, 0.0634, 0.7071], ["Si", 0.8097, 0.5407, 0.466], ["O", 0.6983, 0.7357, 0.3666], ["Si", 0.2348, 0.8467, 0.4584], ["Si", 0.4623, 0.5859, 0.6065], ["Hf", 0.1129, 0.0326, 0.4253], ["O", 0.2144, 0.8128, 0.3942], ["Hf", 0.4347, 0.2218, 0.387], ["O", 0.8807, 0.946, 0.8073], ["Si", 0.3006, 0.2544, 0.5157], ["O", 0.1038, 0.5045, 0.6685], ["O", 0.9206, 0.2309, 0.7233], ["Si", 0.2383, 0.3357, 0.827], ["O", 0.9747, 0.4613, 0.8868], ["O", 0.0205, 0.104, 0.4846], ["Si", 0.2389, 0.0459, 0.6014], ["Hf", 0.9088, 0.3892, 0.6942], ["O", 0.8089, 0.5434, 0.6071], ["O", 0.9176, 0.4443, 0.7832], ["Hf", 0.1617, 0.4257, 0.6075], ["O", 0.0338, 0.3429, 0.4611], ["O", 0.1959, 0.4276, 0.2483], ["O", 0.6728, 0.2765, 0.5433], ["O", 0.8718, 0.8195, 0.5372], ["O", 0.6958, 0.1419, 0.2955], ["O", 0.5452, 0.2528, 0.32], ["Si", 0.2609, 0.9942, 0.7661], ["O", 0.299, 0.1558, 0.6488], ["O", 0.1934, 0.4392, 0.8511], ["Hf", 0.7779, 0.3415, 0.8464], ["O", 0.207, 0.8943, 0.7136], ["O", 0.29, 0.2056, 0.4541], ["O", 0.7161, 0.9799, 0.3688], ["O", 0.5683, 0.2533, 0.4451], ["O", 0.9463, 0.6304, 0.5015], ["O", 0.4399, 0.3078, 0.5437], ["O", 0.304, 0.737, 0.8623], ["Hf", 0.7334, 0.5825, 0.6893], ["O", 0.3476, 0.1568, 0.7505], ["Hf", 0.9701, 0.0194, 0.569], ["O", 0.7003, 0.8611, 0.4556], ["O", 0.4382, 0.6156, 0.3082], ["O", 0.2305, 0.3503, 0.519], ["O", 0.0093, 0.6617, 0.3199], ["Hf", 0.6612, 0.783, 0.5319], ["O", 0.5278, 0.5785, 0.5472], ["O", 0.5098, 0.8318, 0.5226], ["O", 0.5717, 0.7454, 0.6179], ["O", 0.2445, 0.0777, 0.3681], ["O", 0.3212, 0.9768, 0.5789], ["O", 0.9805, 0.6252, 0.7116], ["O", 0.6876, 0.7343, 0.725], ["O", 0.2557, 0.681, 0.3177], ["Hf", 0.7406, 0.8624, 0.66], ["O", 0.0757, 0.9336, 0.6078], ["Si", 0.6654, 0.2151, 0.6043], ["O", 0.2068, 0.7117, 0.4945], ["O", 0.8242, 0.3996, 0.4642], ["O", 0.769, 0.9455, 0.5774], ["Hf", 0.6757, 0.8079, 0.7993], ["O", 0.5829, 0.5335, 0.636], ["Hf", 0.1422, 0.5788, 0.8355], ["Hf", 0.5512, 0.9322, 0.446], ["Si", 0.4168, 0.7348, 0.3321], ["Hf", 0.3423, 0.812, 0.5641], ["O", 0.8491, 0.759, 0.6479], ["Si", 0.6109, 0.0105, 0.3335], ["Si", 0.9995, 0.1624, 0.6965], ["O", 0.6979, 0.1178, 0.4723], ["O", 0.513, 0.8753, 0.2985], ["Si", 0.7689, 0.8808, 0.3944], ["Si", 0.0416, 0.0451, 0.8], ["O", 0.348, 0.4534, 0.6412], ["Hf", 0.042, 0.5152, 0.4853], ["O", 0.0689, 0.1057, 0.7381], ["Si", 0.5325, 0.9694, 0.6665], ["O", 0.3849, 0.3591, 0.847], ["O", 0.5861, 0.0503, 0.6081], ["O", 0.7437, 0.4066, 0.7038], ["O", 0.057, 0.4742, 0.5573], ["O", 0.1343, 0.9032, 0.4713], ["O", 0.1329, 0.9729, 0.8031], ["O", 0.8139, 0.2773, 0.6303], ["Si", 0.6852, 0.2789, 0.2971], ["Hf", 0.5755, 0.453, 0.8209], ["O", 0.4468, 0.7639, 0.3959], ["O", 0.9222, 0.0407, 0.6534], ["Hf", 0.9546, 0.7266, 0.5837], ["Si", 0.1445, 0.6878, 0.354], ["Si", 0.6842, 0.2483, 0.4785], ["Si", 0.3701, 0.8155, 0.8049], ["O", 0.8157, 0.3926, 0.3322], ["O", 0.7715, 0.1707, 0.8706], ["O", 0.1291, 0.2724, 0.6625], ["O", 0.6898, 0.4326, 0.8782], ["O", 0.3886, 0.9425, 0.4772], ["O", 0.3544, 0.9489, 0.8006], ["O", 0.3878, 0.8318, 0.6502], ["O", 0.1111, 0.1797, 0.839], ["Si", 0.0644, 0.258, 0.5036], ["Hf", 0.5694, 0.564, 0.3338], ["O", 0.8217, 0.5775, 0.4013], ["Hf", 0.3105, 0.302, 0.7003], ["O", 0.0424, 0.5521, 0.3936], ["O", 0.0376, 0.6808, 0.8204], ["O", 0.3279, 0.6132, 0.586], ["O", 0.6846, 0.5271, 0.4969], ["O", 0.6623, 0.546, 0.2724], ["O", 0.1338, 0.728, 0.6063], ["O", 0.6235, 0.2836, 0.795], ["O", 0.4659, 0.405, 0.3778], ["O", 0.6468, 0.9475, 0.6943], ["H", 0.153, 0.4808, 0.2533], ["H", 0.7724, 0.3465, 0.2133], ["H", 0.2792, 0.4783, 0.2684], ["H", 0.6712, 0.4811, 0.2504], ["H", 0.8572, 0.1737, 0.8666], ["H", 0.7469, 0.9029, 0.9067], ["H", 0.9956, 0.4118, 0.913], ["H", 0.6954, 0.9924, 0.8794]]}, "structure_after_r2scan": {"lattice_angstrom": [[11.424, 0.0, 0.0], [-5.712, 9.894, 0.0], [0.0, 0.0, 24.71]], "sites_fractional": [["W", 0.1513, 0.7063, 0.0588], ["Se", 0.8147, 0.37, 0.9926], ["Se", 0.8215, 0.3732, 0.1238], ["W", 0.3188, 0.0396, 0.0591], ["Se", 0.9855, 0.706, 0.9904], ["Se", 0.9852, 0.7057, 0.1267], ["W", 0.1521, 0.2055, 0.0586], ["Se", 0.8185, 0.8718, 0.9927], ["Se", 0.8197, 0.8731, 0.1265], ["W", 0.3206, 0.5392, 0.0595], ["Se", 0.9854, 0.2043, 0.9903], ["Se", 0.9864, 0.2068, 0.1264], ["W", 0.4848, 0.8708, 0.06], ["Se", 0.1566, 0.5419, 0.9917], ["Se", 0.152, 0.5391, 0.1259], ["W", 0.4857, 0.372, 0.0588], ["Se", 0.1528, 0.039, 0.991], ["Se", 0.1521, 0.0394, 0.1266], ["W", 0.6504, 0.7048, 0.0598], ["Se", 0.3194, 0.3726, 0.9912], ["Se", 0.319, 0.3714, 0.1267], ["W", 0.8187, 0.0404, 0.0592], ["Se", 0.4855, 0.7057, 0.9916], ["Se", 0.4849, 0.7046, 0.128], ["W", 0.6488, 0.2029, 0.0595], ["Se", 0.3197, 0.873, 0.9917], ["Se", 0.3175, 0.872, 0.1269], ["W", 0.8187, 0.5415, 0.0584], ["Se", 0.4847, 0.2051, 0.991], ["Se", 0.4842, 0.2054, 0.1271], ["W", 0.9869, 0.8722, 0.0589], ["Se", 0.6511, 0.5404, 0.9913], ["Se", 0.6519, 0.5383, 0.1269], ["W", 0.9875, 0.3719, 0.0578], ["Se", 0.6494, 0.0372, 0.9924], ["Se", 0.6518, 0.0385, 0.1276], ["O", 0.0121, 0.2198, 0.5664], ["Hf", 0.1882, 0.7175, 0.6861], ["Si", 0.9089, 0.5302, 0.3592], ["O", 0.6106, 0.6341, 0.8334], ["O", 0.6792, 0.8964, 0.8794], ["O", 0.5165, 0.4059, 0.7329], ["O", 0.6998, 0.3301, 0.2366], ["O", 0.7841, 0.5821, 0.7764], ["Si", 0.9303, 0.5926, 0.7766], ["O", 0.5302, 0.0272, 0.3814], ["Hf", 0.6194, 0.4355, 0.5725], ["O", 0.5177, 0.8329, 0.7928], ["O", 0.2533, 0.3603, 0.763], ["Hf", 0.5515, 0.2432, 0.7206], ["O", 0.202, 0.1166, 0.5538], ["O", 0.9342, 0.9423, 0.3941], ["O", 0.5808, 0.2698, 0.6321], ["O", 0.2545, 0.6851, 0.764], ["O", 0.5129, 0.0583, 0.7086], ["Si", 0.8141, 0.5341, 0.4665], ["O", 0.7024, 0.7286, 0.3685], ["Si", 0.2408, 0.8425, 0.4595], ["Si", 0.4654, 0.5778, 0.6077], ["Hf", 0.1188, 0.028, 0.4259], ["O", 0.2175, 0.8061, 0.3957], ["Hf", 0.4405, 0.2168, 0.3887], ["O", 0.8823, 0.9436, 0.804], ["Si", 0.305, 0.249, 0.517], ["O", 0.1045, 0.4977, 0.6694], ["O", 0.9228, 0.2245, 0.7243], ["Si", 0.2398, 0.3307, 0.8277], ["O", 0.9734, 0.4494, 0.8868], ["O", 0.0251, 0.0988, 0.4858], ["Si", 0.2422, 0.0395, 0.6024], ["Hf", 0.91, 0.3834, 0.6962], ["O", 0.8132, 0.5373, 0.6072], ["O", 0.9165, 0.437, 0.7843], ["Hf", 0.1642, 0.4206, 0.6083], ["O", 0.0423, 0.3401, 0.4613], ["O", 0.1969, 0.4256, 0.2459], ["O", 0.6776, 0.2689, 0.5446], ["O", 0.8748, 0.8123, 0.5375], ["O", 0.6996, 0.1353, 0.2968], ["O", 0.5516, 0.2478, 0.3226], ["Si", 0.2607, 0.9865, 0.7663], ["O", 0.3026, 0.1498, 0.6497], ["O", 0.1949, 0.4336, 0.8522], ["Hf", 0.7772, 0.3363, 0.8485], ["O", 0.2088, 0.8878, 0.7134], ["O", 0.294, 0.2007, 0.4553], ["O", 0.7185, 0.9725, 0.3708], ["O", 0.5738, 0.2477, 0.4468], ["O", 0.9517, 0.6264, 0.5012], ["O", 0.4446, 0.2997, 0.5445], ["O", 0.3073, 0.7321, 0.8632], ["Hf", 0.7372, 0.5783, 0.6906], ["O", 0.3481, 0.1493, 0.7514], ["Hf", 0.9731, 0.0132, 0.5689], ["O", 0.7058, 0.8549, 0.457], ["O", 0.4412, 0.607, 0.3098], ["O", 0.2347, 0.3446, 0.521], ["O", 0.0136, 0.658, 0.321], ["Hf", 0.6637, 0.7741, 0.5327], ["O", 0.5289, 0.5693, 0.548], ["O", 0.5136, 0.8244, 0.5233], ["O", 0.576, 0.7376, 0.6183], ["O", 0.2509, 0.0709, 0.3696], ["O", 0.3244, 0.9699, 0.5799], ["O", 0.9816, 0.6197, 0.7128], ["O", 0.6905, 0.7274, 0.7251], ["O", 0.2607, 0.6767, 0.3189], ["Hf", 0.7442, 0.8562, 0.6604], ["O", 0.0784, 0.9276, 0.6081], ["Si", 0.6683, 0.207, 0.6057], ["O", 0.2121, 0.7075, 0.4959], ["O", 0.8296, 0.3934, 0.466], ["O", 0.7719, 0.9374, 0.5779], ["Hf", 0.6762, 0.8044, 0.7988], ["O", 0.586, 0.5255, 0.6369], ["Hf", 0.1438, 0.5731, 0.8388], ["Hf", 0.5569, 0.9257, 0.4464], ["Si", 0.4208, 0.7274, 0.3332], ["Hf", 0.3479, 0.8066, 0.5655], ["O", 0.8523, 0.753, 0.648], ["Si", 0.6147, 0.004, 0.3345], ["Si", 0.002, 0.1573, 0.6966], ["O", 0.704, 0.1116, 0.4731], ["O", 0.5179, 0.8679, 0.2999], ["Si", 0.7738, 0.8746, 0.3957], ["Si", 0.044, 0.0407, 0.7993], ["O", 0.3503, 0.4462, 0.642], ["Hf", 0.0478, 0.5105, 0.4858], ["O", 0.0775, 0.1045, 0.7373], ["Si", 0.5352, 0.9626, 0.6686], ["O", 0.3864, 0.3547, 0.8474], ["O", 0.5883, 0.0417, 0.6095], ["O", 0.7451, 0.4011, 0.7042], ["O", 0.0605, 0.4697, 0.5577], ["O", 0.1409, 0.9001, 0.4727], ["O", 0.131, 0.964, 0.8023], ["O", 0.8163, 0.2694, 0.6323], ["Si", 0.6896, 0.2727, 0.2975], ["Hf", 0.577, 0.4491, 0.8216], ["O", 0.4503, 0.757, 0.3973], ["O", 0.9252, 0.0348, 0.6538], ["Hf", 0.9583, 0.7204, 0.5839], ["Si", 0.1484, 0.6823, 0.3547], ["Si", 0.6898, 0.2418, 0.4797], ["Si", 0.3697, 0.8082, 0.8053], ["O", 0.8217, 0.3871, 0.3318], ["O", 0.7657, 0.1622, 0.8711], ["O", 0.1308, 0.2678, 0.6625], ["O", 0.6891, 0.429, 0.8788], ["O", 0.395, 0.9383, 0.4776], ["O", 0.3532, 0.9413, 0.8013], ["O", 0.3911, 0.8244, 0.6523], ["O", 0.1139, 0.174, 0.8386], ["Si", 0.0686, 0.2531, 0.5044], ["Hf", 0.574, 0.5576, 0.3352], ["O", 0.8239, 0.568, 0.4018], ["Hf", 0.3094, 0.2933, 0.702], ["O", 0.0461, 0.5456, 0.3939], ["O", 0.0378, 0.6731, 0.8221], ["O", 0.3318, 0.6077, 0.5873], ["O", 0.6896, 0.5214, 0.4979], ["O", 0.6707, 0.5381, 0.276], ["O", 0.1367, 0.7216, 0.6073], ["O", 0.626, 0.279, 0.7953], ["O", 0.4722, 0.4003, 0.3804], ["O", 0.65, 0.9398, 0.6956], ["H", 0.1622, 0.4862, 0.2413], ["H", 0.7707, 0.3398, 0.2124], ["H", 0.2774, 0.4784, 0.2675], ["H", 0.6762, 0.4753, 0.2513], ["H", 0.854, 0.17, 0.873], ["H", 0.7388, 0.8958, 0.9073], ["H", 0.9917, 0.4036, 0.9156], ["H", 0.6931, 0.9892, 0.8783]]}, "definitions": "The barrier for holes is the channel's valence edge less the insulator's, and that for electrons is the insulator's conduction edge less the channel's. By our own rule, the glass's valence edge passes over one filled level for every 20 anions, which in oxides usually puts it 0.2 to 0.7 eV under the highest, and with nitrogen can put it further. Its conduction edge passes over up to as many empty levels that are spread over fewer than ten atoms.", "run_times": ["r²SCAN and HSE06 on the channel in our DFT code, 2 runs (3 to 12 atoms): 24 to 45 s each on 16 vCPUs (AMD EPYC, Intel Xeon).", "melt, quench and vibrations of the glass with PET-MAD, 6 runs (108 atoms): 848 to 2,033 s each on 4 vCPUs (AMD EPYC, Intel Xeon).", "r²SCAN relaxation of the glass in our DFT code, 6 runs (108 atoms): 125 to 521 s each on 16 vCPUs (AMD EPYC, Intel Xeon).", "levels of the glass in our DFT code, once with HSE06 and twice with dielectric-dependent PBE0, 6 runs (108 atoms): 339 to 556 s each on 16 vCPUs (AMD EPYC).", "melt and quench of the film with PET-MAD, 16 runs (138 atoms): 853 to 2,186 s each on 4 vCPUs (AMD EPYC, Intel Xeon).", "relaxation of the sheet on the film with PET-MAD and D3, 16 runs (174 atoms): 344 to 822 s each on 4 vCPUs (AMD EPYC).", "r²SCAN+rVV10 relaxation of the stack in our DFT code, 16 runs (174 atoms): 112 to 174 s each on 16 vCPUs (AMD EPYC)."]}